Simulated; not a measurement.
{"formula": "C12H18ClIrO", "space_group": "P-1", "property": "Mössbauer parameters", "of": {"nucleus": "193Ir"}, "method": {"name": "r²SCAN+rVV10", "program": "dft", "known_error": "These runs use's own PAW data, which differ from the ground state's."}, "notes": ["Spin–orbit coupling is left out, which can move the gradients at and beside Ir. In our tests it moved some heavy elements' by next to nothing, and Bi's in Bi₂Se₃ by over half.", "The remaining notes are on the crystal's structure and ground state.", "In a crystal of molecules, the gap in r²SCAN+rVV10 was typically 35 to 45% narrower than by G₀W₀ in our tests."], "structure": {"cell": {"a": 7.477, "b": 7.98, "c": 11.585, "alpha": 77.5, "beta": 79.03, "gamma": 67.22}, "sites": [["Ir", "2i", 0.1355, 0.3555, 0.2704], ["H", "2i", 0.0032, 0.1465, 0.4577], ["H", "2i", 0.009, 0.8158, 0.1568], ["H", "2i", 0.0823, 0.7536, 0.0122], ["H", "2i", 0.1685, 0.2236, 0.5036], ["H", "2i", 0.1426, 0.7603, 0.3395], ["H", "2i", 0.2214, 0.8388, 0.0756], ["H", "2i", 0.1851, 0.504, 0.936], ["H", "2i", 0.2565, 0.0418, 0.4167], ["H", "2i", 0.2418, 0.265, 0.986], ["H", "2i", 0.3041, 0.5878, 0.435], ["H", "2i", 0.3102, 0.9593, 0.8941], ["H", "2i", 0.2959, 0.7729, 0.6382], ["H", "2i", 0.3938, 0.7205, 0.3127], ["H", "2i", 0.429, 0.3492, 0.9172], ["H", "2i", 0.4252, 0.0387, 0.7581], ["H", "2i", 0.4279, 0.9208, 0.599], ["H", "2i", 0.4635, 0.0144, 0.1105], ["H", "2i", 0.4867, 0.2842, 0.4632], ["C", "2i", 0.1086, 0.4907, 0.6804], ["C", "2i", 0.1394, 0.1719, 0.4321], ["C", "2i", 0.1339, 0.7513, 0.0945], ["C", "2i", 0.2525, 0.5621, 0.1473], ["C", "2i", 0.287, 0.6528, 0.3428], ["C", "2i", 0.2925, 0.379, 0.9775], ["C", "2i", 0.3182, 0.5156, 0.2648], ["C", "2i", 0.3248, 0.3994, 0.0958], ["C", "2i", 0.4422, 0.2499, 0.1794], ["C", "2i", 0.4451, 0.3245, 0.2799], ["C", "2i", 0.4436, 0.7762, 0.6172], ["C", "2i", 0.4522, 0.9438, 0.8416], ["O", "2i", 0.2592, 0.3837, 0.652], ["Cl", "2i", 0.03, 0.1517, 0.2006]], "relaxed_in": "r²SCAN+rVV10", "starting_structure": "a measured one from the Crystallography Open Database"}, "values": {"sites": {"Ir": {"isomer_shift_mm_per_s": -0.26, "quadrupole_splitting_mm_per_s": 4.68, "Vzz_1e21_V_per_m2": 28.8, "asymmetry": 0.58, "Vzz_axis": "at 75° to its shortest bond (to C)"}}}, "ground_state": {"method": "r²SCAN+rVV10", "program": "dft", "energy_above_hull_meV_per_atom": 111, "magnetic_order": "none"}, "notes_on_the_results": {"notes": ["The parameters are for atoms at rest. Velocities are for the γ ray of 73 keV. The splitting has the sign of eQVzz, for the ground level's tabulated quadrupole moment Q of +751 mb (Stone, IAEA, INDC(NDS)-0833, 2021).", "By Löwdin's projections in the DFT code, Ir's d orbitals hold 7.55 electrons, and dxy + dx²−y² − (dxz + dyz)/2 − dz² is +0.19, with z along the axis of Vzz. These counts move charge from anions to cations, so they compare only between sites with like neighbours, and to about 0.03 electron. A positive imbalance makes Vzz more positive, but uneven p orbitals, which aren't counted, often outweigh it.", "The isomer shift is against Ir metal, from the density at the nucleus by a straight line that is fitted to the measured shifts of 7 sites. So few sites make the known error itself unsure, and five of them are complex ions, which we calculated in salts of our own choice.", "The remaining notes are on the crystal's structure and ground state.", "Its volume ends 6% smaller than in the measured structure from which it began. The calculation leaves out thermal and zero-point expansion."]}, "run_times": {"this_property": ["r²SCAN+rVV10 single point with electric field gradients (66 atoms, 75 k-points): 58 s on 4 vCPUs (Intel Xeon).", "r²SCAN+rVV10 single point (66 atoms, 75 k-points): 38 s on 16 vCPUs (AMD EPYC).", "Together these used 14 vCPU-minutes."]}}